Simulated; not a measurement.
{"formula": "Zr5S8", "space_group": "R-3m", "property": "optical response and colour of a metal", "method": {"name": "r²SCAN", "program": "dft", "known_error": "In our tests on 21 metals, its reflectance near 633 nm missed the measured one by 4 percentage points in the median, but by 19 to 28 in copper, TiN and AuAl₂, and in an earlier test by 38 in VN."}, "notes": ["The spectrum is that of independent particles, without local fields or spin–orbit coupling. The free electrons' damping isn't calculated, but taken as 0.1 eV. The transitions between bands are smeared by 0.1 eV, and their lifetimes, which would smooth peaks and dips, are left out.", "A reflectance is a flat surface's at normal incidence, and the colour is that of its mirror reflection in daylight. They and ε are means over polarisations. The film is free-standing and has that mean ε, and the sunlight is AM1.5G. The sphere is far smaller than the wavelength, and a value for a range is a mean over photon energy. The dip is the lowest clear local minimum from 390 to 750 nm, and its place is only rough.", "The lowest plasmon is taken as the first energy at which ε₁ rises through zero with an ε₂ under 2, or under 5 if that zero is sharp. The strongest peak of energy loss can lie far higher. Over 8 eV ε₁ often grazes zero, so the plasmon can be many eV wide, and another zero could have counted. Its energy hasn't been tested against measurement."], "caution": "The crystal's structure or ground state is in some doubt; see the notes after the results.", "structure": {"cell": {"a": 7.28, "c": 17.972}, "sites": [["Zr", "3a", 0, 0, 0], ["Zr", "3b", 0, 0, 0.5], ["Zr", "9d", 0.5, 0, 0.5], ["S", "6c", 0, 0, 0.2473], ["S", "18h", 0.1649, 0.8351, 0.5854]], "relaxed_in": "r²SCAN", "starting_structure": "a guess, made by putting other elements into another crystal's structure, and relaxing or resizing it with learned potentials"}, "values": {"unscreened_plasma_energy_of_free_electrons_eV": 3.62, "least_unscreened_plasma_energy_over_polarisations_eV": 3.44, "polarisation_of_plasmon_and_onset": "none, as they are those of the mean ε", "lowest_plasmon_eV": 19.92, "interband_onset_eV": null, "reflectance_percent": {"450 nm": 36, "550 nm": 17, "633 nm": 15, "650 nm": 18}, "permittivity_at_633_nm": {"ε1": 1.4, "ε2": 2.6}, "dip_in_reflectance": {"wavelength_nm": 610, "reflectance_percent": 13}, "interband_ε2": {"0.5 eV": 11, "0.75 eV": 6.0, "1 eV": 17, "1.25 eV": 12, "1.5 eV": 7.7, "2 eV": 2.3, "3 eV": 6.2, "5 eV": 6.8}, "colour_CIELAB": {"L*": 50, "a*": 3, "b*": -26, "C*": 26}, "sunlight_absorbed_by_an_opaque_piece_percent": 60, "daylight_through_a_10_nm_film_percent": 73, "width_of_hyperbolic_range_eV": 0.0, "absorption_of_a_small_sphere_in_water_um2_per_um3": {"400 to 700 nm": 16, "700 to 1350 nm": 17}, "mean_interband_ε2_from_800_to_2500_nm": 11}, "ground_state": {"method": "r²SCAN", "program": "dft", "energy_above_hull_meV_per_atom": 0, "magnetic_order": "none"}, "notes_on_the_results": {"notes": ["The free electrons' plasma energy is 3.62 eV (3.7 across c and 3.4 along c). The mean ε₁ first rises through zero at 0.88 eV, but with an ε₂ of 13 that is too damped to count as a plasmon. The lowest zero that is sharp, or has little loss, is the plasmon at 19.92 eV. By axis, the lowest plasmons are: none under 8 eV (a zero at 0.83 eV is too damped) across c and 0.97 eV along c.", "Up to 8 eV, the mean ε₂ of the transitions between bands has local peaks of 16 at 1.0 eV, 10 at 2.8 eV and 10 at 6.2 eV. It is already over 1 at 0.3 eV, the lowest energy that is looked at, so no onset is given. A clear window, in which it stays under 1 just above the plasmon, is looked for only where the plasmon lies under 5 eV.", "At 633 nm, depending on the polarisation, it reflects 12% across c and 20% along c, a contrast of 7 points by the unrounded values.", "Between 0.5 and 5 eV, a small sphere of it in water absorbs with its most prominent peak at 1.70 eV, where its cross-section for each volume is 36 μm² per μm³ and ε is −1.8 + 3.8i for the polarisation that absorbs most. The sphere's plasmon needs ε₁ near −3.5 and a small ε₂.", "From 6.56 eV to 7.01 eV, ε₁ is negative for one polarisation and positive for another, and that is the widest of several such stretches. But to count as hyperbolic it has to be larger in size than ε₂ in both, and no such range is 0.05 eV wide. Within that stretch it comes nearest at 6.84 eV, where ε is −1.0 + 7.6i across c and 0.27 + 7.4i along c.", "The remaining notes are on the crystal's structure and ground state.", "Learned potentials relaxed some other structures of this formula and put them higher, and DFT didn't calculate them, so one may still be lower."]}, "run_times": {"this_property": ["r²SCAN single point with independent-particle optics (13 atoms, 6×6×6 k-mesh, 104 empty bands): 35 min on 4 vCPUs (AMD EPYC)."]}}